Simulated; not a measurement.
{"title": "Selective deposition: binding and first reactions of Ru(dmpd)₂ [bis(2,4-dimethylpentadienyl)ruthenium] on methylated amorphous SiO₂ (a model of SiOCH), with 2.8 Si–CH₃ and 1.4 OH per nm²", "notation": "A star marks what is bound to the surface. dmpd is 2,4-dimethylpentadienyl.", "series": [{"series": "Selective deposition: Ru(dmpd)₂ [bis(2,4-dimethylpentadienyl)ruthenium] on each surface", "what_changes": "the surface"}, {"series": "Selective deposition: each precursor on methylated amorphous SiO₂ (a model of SiOCH), with 2.8 Si–CH₃ and 1.4 OH per nm²", "what_changes": "the precursor"}], "method": {"slab": "The slab was cut from a glass that the learned potential PET-MAD-S 1.6 quenched from the melt, and that r²SCAN+rVV10 relaxed to zero stress. Its lower part is held, and the cut bonds there are capped with H or OH. That potential chose which silanols to condense, and CH₃ then took the place of four of the six OH that were left. One OH lies in the open, and the other is sheltered, on a Si that also bears a CH₃. r²SCAN+rVV10 relaxed that, and found none of a learned potential's annealed forms lower. For this record DFT relaxed all but the 34 held atoms of the slab's 109 (Si₂₉C₄H₂₀O₅₆), in a periodic cell of 12.05 by 12.04 Å at 91° (1.45 nm²) that is 35 Å high.", "dft": "Plane-wave PAW DFT, with a cutoff of 540 eV (around which the plane waves fade out), the Γ point alone, Gaussian smearing of 0.01 eV and a dipole correction. Each gas is one molecule in a box, at the same cutoff. Structures were converged on r²SCAN+rVV10's own forces, to 0.03 eV/Å unless a doubt says otherwise, by our optimiser, in which a learned potential only chooses the next point. Each energy is then a single point with a search for lower electronic states, magnetic ones included. The values in HSE06-D3(BJ), optB88-vdW, rev-vdW-DF2 and ωB97M-V are such single points on r²SCAN+rVV10's structures, and not those methods' own minima or saddles.", "search_for_poses": "Poses of the whole molecule were proposed by the learned potential PET-MAD-S 1.6.0 and another learned potential, from 240 starts and by brief heating. DFT relaxed 6 of the lowest. The bound state is the lowest that stayed whole, of those and of the reactions' own starts, and a lower one may exist.", "search_for_reactions": "The sorts of reaction were chosen by rule, from the molecule's groups and the face's sites. Each was searched with the potential PET-MAD (PET-MAD-S 1.6, learned from r²SCAN without spin), with D3(BJ) added, from many docked starts at a few sites of each kind and from the lowest poses, by climbing from half-made bonds and by driving them. A second search with a learned potential proposed further paths. DFT followed the likeliest paths of the likeliest sorts, going by their tops and by how firmly their products are held. A product is its own path's, and a lower one may lie at another site. A saddle has a negative curvature in DFT, and was followed down on both sides. No barrier was searched for between the gas, the bound state and a path's own start. A lower path, or another reaction altogether, may exist.", "warnings": "The optimiser's points go through the program's interface for dynamics, which can warn of a trajectory's energy whenever the search jumps to an unrelated structure. A real change of electronic state at a given structure shows against its single point, and is then listed as a doubt.", "states": "All of these are r²SCAN+rVV10's, unless a key names another method. An atom's number is its place in the cell, and a bonded neighbour is any atom within about 1.3 times the sum of the covalent radii, which at a saddle can be a mere contact. Energies count from the surface before the step, with any arriving gas far away. An imaginary wavenumber is from DFT's curvature along a direction that the optimiser's model gave, so its size is a lower limit. A slab's gap and edges are those of the whole thin slab at its k-points, surface states and underside included, so they aren't the material's own. Where a molecule has no bound empty level, its LUMO is a state of its box. The dipole is the whole cell's, and is positive where its positive end is on top. Lists of vibrations hold the other atoms still, and so can give a smaller imaginary one. Positions are those of the molecule and the atoms that hold it, with the vacuum along +z."}, "known_errors": ["This method's transition states missed our check against measurements: r²SCAN+rVV10 put 18 of 19, mostly of small molecules on silicon and metals, lower against the gas than experiments do, and was off by 0.38 eV on average (76% of their mean size, or 3.7 decades in a rate at 250 °C), and rev-vdW-DF2 by 0.30 eV (59%). A second check judged r²SCAN+rVV10's mean errors by pass marks that we fixed beforehand. Its measurements are mostly of small molecules, and its desorptions mostly of weakly bound ones, near 200 K. The 55 free-energy barriers to desorption from metals were 22% off, mostly too high, which passes, but is no better than guessing one value for all (rev-vdW-DF2 was 30% off, mostly too low, and misses). Without Au and Ag r²SCAN+rVV10's error is 32%, which would miss. The 31 on bare oxides and graphite were 18% off, which passes (rev-vdW-DF2 was 29% off, and misses). The 20 prefactors of desorption were 1.5 decades off, mostly too high, which only just passes, but is no better than guessing one value for all. The 16 free-energy barriers to a first reaction on metals were 26% off, mostly too low, which misses (rev-vdW-DF2 was 26% off, mostly too low, and misses). The 14 free-energy barriers to a layer's decomposition on metals were 51% off, mostly too high, which misses, and is no better than guessing one value for all (rev-vdW-DF2 was 50% off, and misses). The worst was four times too high, in a perfect layer that left its fragments no free site, and 3 more layers gave no value. The 10 chances that a precursor reacts at a collision were 4.2 decades off, too high in 8, which misses, and is no better than guessing one value for all (rev-vdW-DF2 was 4.0 decades off, too high in 8, and misses). About half of those references are our estimates from the dose that saturates a face, whereas the calculation is for its best site. The 12 chances that H₂ or CH₄ reacts at a collision with a metal were 1.6 decades off, too high in 12, which passes (rev-vdW-DF2 was 1.0 decades off, too high in 10, and passes). The 43 full layers' densities were 27% off, which misses. On metals the outcome was right for 42 of 43 molecules that react on heating, and 18 of 27 that leave whole, which misses. Another 5 of its slowest cases hadn't ended. No rate was checked for a precursor of Mo, Ru or Hf, on a native oxide, or for any precursor on a layer.", "In r²SCAN+rVV10, 39 bound states moved by 0.02 eV on average (1% of the binding), and by 0.2 eV at most. The tops of 34 fastest reactions moved by 0.11 eV (11% of the barrier): four were lower by 0.1 to 0.5 eV, and three were higher, the worst by 0.8 and 1.2 eV. Once a slower reaction's top fell by 0.5 eV, which made it the fastest. Both searches share their potentials and their rules for sites, so they can miss the same path.", "Outside the rates, energies are electronic ones, extrapolated to no smearing, with no zero-point, thermal or entropy terms and no spin–orbit coupling. They hold for this slab and coverage, and the slab's size wasn't varied for this case.", "The face is one ideal slab, without steps, defects or impurities other than any that its description names, and it carries one such molecule in each cell.", "These are calculated steps on ideal slabs, and no forecast of whether or where a film grows, even where the methods agree. A rule that we built on such steps called 22 of 50 published cases of selective deposition rightly (44%), where always saying “no selectivity” gets 25.", "The SiOCH slab may not be in its lowest form. "], "doubts": ["This is one patch of 1.5 nm² of one glass, whose sites differ from each other and from other patches'. It has strained small rings, and hollows about 5 Å deep. Its methyls are all on top, where a real low-k film also has them inside, and often pores."], "binding": {"value": {"quantity": "adsorption energy, which is negative where it binds. With its sign turned it's the barrier to desorption, if none lies in the way of adsorption", "eV": {"r²SCAN+rVV10": -0.93, "HSE06-D3(BJ)": -1.01, "optB88-vdW": -1.15, "rev-vdW-DF2": -0.78, "ωB97M-V": -1.08}, "agreement": "The slab's 5 methods with dispersion agree on the sign, and span 0.37 eV, or 40% of r²SCAN+rVV10's value."}, "relaxed_poses_above_the_lowest_in_r²SCAN+rVV10_eV": "0.00, 0.09, 0.09, 0.10, 0.11, 0.11. These are the relaxations' own energies, before any search for a lower magnetic state.", "shortest_distances_Å": {"its Ru to the face's H": 2.69}, "states": {"the surface alone": {"bonded_neighbours_Å": {"H107": "O106 0.96"}, "bader_charges_e": {"H107": 0.61}, "gap_eV": {"r²SCAN+rVV10": 6.29, "HSE06-D3(BJ)": 7.33}, "band_edges_from_the_vacuum_eV": {"r²SCAN+rVV10": {"highest_filled": -7.73, "lowest_empty": -1.43}, "HSE06-D3(BJ)": {"highest_filled": -8.57, "lowest_empty": -1.24}}, "dipole_e_Å": -0.13}, "the free molecule": {"bonded_neighbours_Å": {"Ru110": "10 C at 2.17 to 2.22", "C117": "H127 1.08, H128 1.09, C115 1.43, Ru110 2.17"}, "bader_charges_e": {"Ru110": 0.81, "C117": -0.12}, "homo_lumo_gap_eV": {"r²SCAN+rVV10": 3.61, "HSE06-D3(BJ)": 4.72}}, "the bound molecule": {"bonded_neighbours_Å": {"H107": "O106 0.97", "Ru110": "10 C at 2.16 to 2.21", "C117": "H127 1.08, H128 1.09, C115 1.43, Ru110 2.19"}, "bader_charges_e": {"H107": 0.64, "Ru110": 0.78, "C117": -0.15, "sum over the atoms from the gas": 0.05}, "gap_eV": {"r²SCAN+rVV10": 3.72, "HSE06-D3(BJ)": 4.69}, "dipole_e_Å": 0.13}}, "vibrations": {"method": "r²SCAN+rVV10, harmonic, with imaginary wavenumbers written as negative", "moving_atoms": "C14H22Ru", "zero_point_energy_less_the_reactants_eV": 0.05, "wavenumbers_per_cm": [3222, 3206, 3191, 3180, 3159, 3127, 3119, 3114, 3111, 3109, 3107, 3104, 3100, 3100, 3080, 3078, 3077, 3075, 3014, 3012, 3010, 3007, 1527, 1520, 1515, 1512, 1495, 1489, 1486, 1482, 1479, 1475, 1471, 1468, 1464, 1456, 1411, 1407, 1392, 1392, 1387, 1385, 1381, 1375, 1302, 1298, 1209, 1205, 1080, 1077, 1047, 1044, 1043, 1040, 1033, 1031, 1008, 1007, 999, 990, 990, 949, 937, 932, 922, 918, 891, 880, 878, 872, 828, 813, 807, 754, 621, 612, 572, 567, 547, 527, 458, 452, 446, 440, 428, 423, 405, 386, 366, 331, 323, 302, 254, 251, 242, 240, 209, 203, 195, 188, 180, 176, 136, 132, 87, 81, 58, 40, 36, 30, 26]}, "positions_Å": "O106 10.93 0.83 15.97; H107 11.79 1.22 16.21; Ru110 13.95 1.97 17.62; C111 13.83 -0.11 16.93; C112 15.19 0.25 17.16; C113 16.04 -0.51 18.13; C114 15.77 1.39 16.51; C115 15.07 2.38 15.77; C116 15.80 3.65 15.44; C117 13.68 2.26 15.46; H118 13.44 -0.88 17.59; H119 13.44 -0.19 15.93; H120 15.43 -0.93 18.93; H121 16.52 -1.34 17.61; H122 16.82 0.12 18.58; H123 16.79 1.63 16.79; H124 15.11 4.48 15.31; H125 16.33 3.52 14.48; H126 16.54 3.92 16.19; H127 13.34 1.36 14.96; H128 13.22 3.15 15.06; C129 11.98 2.19 18.57; C130 12.88 1.57 19.50; C131 12.54 0.21 20.05; C132 14.16 2.10 19.81; C133 14.79 3.22 19.18; C134 16.27 3.42 19.42; C135 14.07 4.06 18.30; H136 11.14 1.57 18.28; H137 11.75 3.24 18.63; H138 11.99 0.34 20.99; H139 13.43 -0.39 20.26; H140 11.90 -0.33 19.36; H141 14.80 1.48 20.44; H142 16.74 3.89 18.55; H143 16.78 2.49 19.64; H144 16.41 4.10 20.27; H145 13.09 4.44 18.57; H146 14.67 4.78 17.74"}, "reactions": [{"sort": "exchange of its dmpd with the face's O–H", "equation": "O–H* + Ru(dmpd)₂ → O–Ru(dmpd)* + Hdmpd", "reacting_bonds": {"where_the_path's_search_began": "at an OH bonded to one Si, with that group's own hydrogen", "bonds_to_form": ["H107–C111", "Ru110–O106"], "bonds_to_break": ["O106–H107"], "bonds_free_to_break_or_stay": ["Ru110–C111", "Ru110–C112", "Ru110–C114", "Ru110–C115", "Ru110–C117"]}, "outcome": "Two saddles were found on the path.", "doubts": ["Some of these results are doubtful; see the notes after them."], "values": [{"quantity": "barrier, from the bound molecule to the highest saddle", "eV": {"r²SCAN+rVV10": 1.35, "HSE06-D3(BJ)": 1.36, "optB88-vdW": 1.32, "rev-vdW-DF2": 1.28, "ωB97M-V": 1.49}, "agreement": "The slab's 5 methods with dispersion span 0.21 eV, or 16% of r²SCAN+rVV10's value."}, {"quantity": "energy of the highest saddle, from the reactants apart", "eV": {"r²SCAN+rVV10": 0.42, "HSE06-D3(BJ)": 0.35, "optB88-vdW": 0.17, "rev-vdW-DF2": 0.5, "ωB97M-V": 0.41}, "agreement": "The slab's 5 methods with dispersion agree on the sign, and span 0.33 eV, or 79% of r²SCAN+rVV10's value."}, {"quantity": "reaction energy with all the products on the surface, from the reactants apart", "eV": {"r²SCAN+rVV10": -0.63, "HSE06-D3(BJ)": -0.53, "optB88-vdW": -0.9, "rev-vdW-DF2": -0.49, "ωB97M-V": -0.57}, "agreement": "The slab's 5 methods with dispersion agree on the sign, and span 0.41 eV, or 65% of r²SCAN+rVV10's value."}, {"quantity": "reaction energy with the by-product in the gas, from the reactants apart", "eV": {"r²SCAN+rVV10": 1.01, "HSE06-D3(BJ)": 0.87, "optB88-vdW": 0.74, "rev-vdW-DF2": 0.98, "ωB97M-V": 0.95}, "agreement": "The slab's 5 methods with dispersion agree on the sign, and span 0.27 eV, or 27% of r²SCAN+rVV10's value."}, {"quantity": "desorption energy of the by-product, which includes the surface's relaxation afterwards, with no barrier searched for", "eV": {"r²SCAN+rVV10": 1.65, "HSE06-D3(BJ)": 1.39, "optB88-vdW": 1.64, "rev-vdW-DF2": 1.47, "ωB97M-V": 1.52}, "agreement": "The slab's 5 methods with dispersion agree on the sign, and span 0.26 eV, or 16% of r²SCAN+rVV10's value."}], "states": [{"state": "the path's start", "is": "a minimum", "energy_eV": -0.78, "lengths_Å": {"H107–C111": 2.44, "Ru110–O106": 3.6, "O106–H107": 0.97, "Ru110–C111": 2.18, "Ru110–C112": 2.2, "Ru110–C114": 2.22, "Ru110–C115": 2.17, "Ru110–C117": 2.19}, "bonded_neighbours_Å": {"O106": "H107 0.97, Si71 1.60", "H107": "O106 0.97", "Ru110": "10 C at 2.17 to 2.22", "C111": "H119 1.08, H118 1.09, C112 1.43, Ru110 2.18", "C112": "C114 1.42, C111 1.43, C113 1.50, Ru110 2.20", "C114": "H123 1.09, C112 1.42, C115 1.43, Ru110 2.22", "C115": "C117 1.42, C114 1.43, C116 1.51, Ru110 2.17", "C117": "H127 1.08, H128 1.09, C115 1.42, Ru110 2.19"}, "bader_charges_e": {"O106": -1.49, "H107": 0.63, "Ru110": 0.78, "C111": -0.14, "C112": -0.07, "C114": -0.11, "C115": -0.07, "C117": -0.13, "sum over the atoms from the gas": 0.05}, "gap_eV": {"r²SCAN+rVV10": 3.71, "HSE06-D3(BJ)": 4.66}, "dipole_e_Å": 0.38}, {"state": "saddle 1", "is": "a saddle", "energy_eV": 0.42, "lengths_Å": {"H107–C111": 2.01, "Ru110–O106": 2.96, "O106–H107": 0.97, "Ru110–C111": 3.23, "Ru110–C112": 2.7, "Ru110–C114": 2.19, "Ru110–C115": 2.15, "Ru110–C117": 2.17}, "angles_deg": {"O106–H107–C111": 149, "Ru110–C111–H107": 63, "H107–O106–Ru110": 78, "C111–Ru110–O106": 56, "C112–Ru110–O106": 77, "C114–Ru110–O106": 107, "C115–Ru110–O106": 114, "C117–Ru110–O106": 85}, "imaginary_wavenumber_per_cm": 33, "bonded_neighbours_Å": {"O106": "H107 0.97, Si71 1.61", "H107": "O106 0.97", "Ru110": "8 C at 2.11 to 2.22", "C111": "H119 1.08, H118 1.09, C112 1.36", "C112": "C111 1.36, C114 1.45, C113 1.51", "C114": "H123 1.09, C115 1.43, C112 1.45, Ru110 2.19", "C115": "C117 1.42, C114 1.43, C116 1.51, Ru110 2.15", "C117": "H127 1.08, H128 1.09, C115 1.42, Ru110 2.17"}, "bader_charges_e": {"O106": -1.48, "H107": 0.61, "Ru110": 0.79, "C111": -0.14, "C112": -0.04, "C114": -0.14, "C115": -0.06, "C117": -0.17}, "gap_eV": {"r²SCAN+rVV10": 2.58, "HSE06-D3(BJ)": 3.47}, "dipole_e_Å": 0.14}, {"state": "intermediate 1", "is": "a minimum", "energy_eV": -0.05, "lengths_Å": {"H107–C111": 1.77, "Ru110–O106": 2.22, "O106–H107": 1.02, "Ru110–C111": 3.71, "Ru110–C112": 3.06, "Ru110–C114": 2.24, "Ru110–C115": 2.15, "Ru110–C117": 2.19}}, {"state": "saddle 2", "is": "a saddle", "energy_eV": 0.01, "lengths_Å": {"H107–C111": 1.44, "Ru110–O106": 2.16, "O106–H107": 1.16, "Ru110–C111": 3.54, "Ru110–C112": 2.98, "Ru110–C114": 2.28, "Ru110–C115": 2.16, "Ru110–C117": 2.19}, "angles_deg": {"O106–H107–C111": 162, "Ru110–C111–H107": 45, "H107–O106–Ru110": 106, "C111–Ru110–O106": 46, "C112–Ru110–O106": 66, "C114–Ru110–O106": 91, "C115–Ru110–O106": 103, "C117–Ru110–O106": 82}, "imaginary_wavenumber_per_cm": 779, "bonded_neighbours_Å": {"O106": "H107 1.16, Si71 1.61, Ru110 2.16", "H107": "O106 1.16", "Ru110": "8 C at 2.14 to 2.28, O106 2.16", "C111": "H119 1.08, H118 1.08, C112 1.39", "C112": "C111 1.39, C114 1.42, C113 1.50", "C114": "H123 1.09, C112 1.42, C115 1.44, Ru110 2.28", "C115": "C117 1.42, C114 1.44, C116 1.51, Ru110 2.16", "C117": "H127 1.08, H128 1.09, C115 1.42, Ru110 2.19"}, "bader_charges_e": {"O106": -1.43, "H107": 0.48, "Ru110": 0.9, "C111": -0.19, "C112": -0.01, "C114": -0.14, "C115": -0.07, "C117": -0.15}, "gap_eV": {"r²SCAN+rVV10": 3.11, "HSE06-D3(BJ)": 4.11}, "dipole_e_Å": 0.23}, {"state": "the path's end", "is": "a minimum", "energy_eV": -0.63, "lengths_Å": {"H107–C111": 1.1, "Ru110–O106": 2.08, "O106–H107": 2.09, "Ru110–C111": 3.38, "Ru110–C112": 2.65, "Ru110–C114": 2.29, "Ru110–C115": 2.21, "Ru110–C117": 2.21}, "bonded_neighbours_Å": {"O106": "Si71 1.57, Ru110 2.08", "H107": "C111 1.10", "Ru110": "O106 2.08, 8 C at 2.12 to 2.29", "C111": "H119 1.09, H118 1.09, H107 1.10, C112 1.49", "C112": "C114 1.38, C111 1.49, C113 1.50", "C114": "H123 1.09, C112 1.38, C115 1.44, Ru110 2.29", "C115": "C117 1.41, C114 1.44, C116 1.50, Ru110 2.21", "C117": "H127 1.08, H128 1.09, C115 1.41, Ru110 2.21"}, "bader_charges_e": {"O106": -1.48, "H107": 0.09, "Ru110": 0.97, "C111": 0.02, "C112": -0.04, "C114": -0.1, "C115": -0.08, "C117": -0.14}, "gap_eV": {"r²SCAN+rVV10": 3.13, "HSE06-D3(BJ)": 4.1}, "dipole_e_Å": 0.7}, {"state": "the surface after the step", "is": "a minimum", "lengths_Å": {"Ru110–O106": 1.93}, "bonded_neighbours_Å": {"O106": "Si71 1.60, Ru110 1.93", "Ru110": "O106 1.93, C135 2.05, C129 2.06, C133 2.12, C130 2.12, C132 2.19"}, "bader_charges_e": {"O106": -1.43, "Ru110": 0.85}, "gap_eV": {"r²SCAN+rVV10": 2.27, "HSE06-D3(BJ)": 3.66}, "band_edges_from_the_vacuum_eV": {"r²SCAN+rVV10": {"highest_filled": -4.3, "lowest_empty": -2.03}, "HSE06-D3(BJ)": {"highest_filled": -5.14, "lowest_empty": -1.48}}, "dipole_e_Å": 0.38}, {"state": "the leaving gas", "is": "a molecule of C₇H₁₂", "lengths_Å": {"H107–C111": 1.1}, "bonded_neighbours_Å": {"H107": "C111 1.10", "C111": "H119 1.09, H118 1.09, H107 1.10, C112 1.50", "C112": "C114 1.34, C111 1.50, C113 1.50", "C114": "H123 1.09, C112 1.34, C115 1.46", "C115": "C117 1.34, C114 1.46, C116 1.50", "C117": "H127 1.08, H128 1.08, C115 1.34"}, "bader_charges_e": {"H107": 0.0, "C111": 0.03, "C112": -0.01, "C114": -0.04, "C115": -0.01, "C117": -0.05}, "homo_lumo_gap_eV": {"r²SCAN+rVV10": 4.32, "HSE06-D3(BJ)": 5.12}}], "vibrations_at_its_top": {"method": "r²SCAN+rVV10, harmonic, with imaginary wavenumbers written as negative", "moving_atoms": "C14H23Ru", "zero_point_energy_less_the_reactants_eV": -0.03, "wavenumbers_per_cm": [3373, 3254, 3223, 3205, 3200, 3139, 3121, 3113, 3112, 3111, 3111, 3110, 3106, 3104, 3103, 3086, 3078, 3076, 3073, 3019, 3012, 3011, 3009, 1593, 1533, 1509, 1507, 1499, 1494, 1486, 1486, 1479, 1476, 1472, 1470, 1466, 1458, 1425, 1415, 1395, 1394, 1389, 1387, 1384, 1380, 1291, 1288, 1228, 1211, 1076, 1070, 1047, 1046, 1042, 1041, 1024, 1022, 1004, 996, 990, 984, 939, 932, 896, 890, 882, 872, 871, 863, 858, 849, 812, 777, 734, 726, 697, 607, 592, 586, 552, 533, 524, 473, 458, 443, 432, 430, 414, 380, 362, 356, 337, 310, 294, 252, 243, 234, 213, 205, 200, 186, 178, 162, 139, 126, 114, 102, 65, 48, 40, 21, 19, 17, -58]}, "positions_Å": {"saddle 1": "Si71 10.32 0.72 14.51; O106 11.11 0.96 15.88; H107 12.06 1.15 15.94; Ru110 11.76 -0.01 18.60; C111 13.59 2.04 16.90; C112 14.07 1.14 17.80; C113 15.20 0.24 17.37; C114 13.65 0.95 19.17; C115 12.55 1.52 19.89; C116 12.56 1.41 21.39; C117 11.41 2.04 19.23; H118 14.04 2.10 15.91; H119 12.90 2.83 17.17; H120 16.10 0.48 17.94; H121 14.98 -0.81 17.55; H122 15.44 0.37 16.32; H123 14.36 0.39 19.78; H124 13.13 0.54 21.73; H125 11.55 1.35 21.79; H126 13.03 2.30 21.83; H127 11.47 2.61 18.31; H128 10.56 2.31 19.85; C129 12.25 -2.00 17.78; C130 12.21 -2.02 19.20; C131 13.42 -2.43 20.00; C132 11.08 -1.51 19.92; C133 9.94 -0.84 19.38; C134 9.04 -0.13 20.35; C135 9.73 -0.68 17.99; H136 13.23 -2.18 17.34; H137 11.44 -2.34 17.17; H138 14.34 -2.24 19.44; H139 13.38 -3.50 20.20; H140 13.48 -1.91 20.95; H141 11.19 -1.47 21.00; H142 8.22 -0.80 20.64; H143 8.59 0.75 19.89; H144 9.56 0.17 21.26; H145 9.85 -1.49 17.28; H146 9.00 0.06 17.69", "the surface after the step": "Si71 10.35 0.72 14.52; O106 11.30 0.88 15.80; Ru110 11.20 0.03 17.52; C129 10.53 -1.92 17.37; C130 11.44 -1.85 18.48; C131 12.72 -2.64 18.48; C132 11.24 -0.89 19.51; C133 10.35 0.21 19.45; C134 10.58 1.37 20.38; C135 9.37 0.31 18.40; H136 10.90 -2.47 16.51; H137 9.46 -2.03 17.51; H138 13.12 -2.72 17.47; H139 12.52 -3.66 18.82; H140 13.47 -2.20 19.13; H141 12.05 -0.80 20.24; H142 9.89 1.32 21.23; H143 10.39 2.32 19.87; H144 11.60 1.39 20.77; H145 8.65 -0.48 18.20; H146 8.95 1.31 18.27"}, "notes_on_the_results": {"doubts": ["At saddle 1 none of the step's own bonds is clearly forming or breaking: each is either well beyond a bond's length or little changed by the unstable mode, in which H118 moves most. So it's either a very loose saddle or that of another motion on the way, such as a group's turning. Values that rest on it are this path's, and a better path may lie lower."]}}], "rates": {"about": "Rates are by transition-state theory, from each named method's energies on r²SCAN+rVV10's structures, with a value for each temperature. The spread is the range of the methods' logarithms. rev-vdW-DF2 and optB88-vdW are close kin, so their agreement shows little. Gases are ideal, with their translation, rigid rotation, symmetry number and spin. Calculated vibrations are r²SCAN+rVV10's harmonic ones, of the whole molecule and of the surface's light atoms that it engages. A small imaginary one counts as real, and any under 50 cm⁻¹ is raised to that. Every site is taken to cover 0.2 nm², to match the calculated one, to ignore its neighbours and to trap each molecule that strikes it while it's empty. Desorption follows from that by detailed balance. “At once” marks a constant over kT/h, about 10¹³ s⁻¹, where this theory fails and no spread is given. A reaction's rate is how fast an unreacted site is converted for good, if that were its only reaction. A product can fall back until its by-product leaves, or until a further step uses it up, which is assumed to take a second. Only the time that a site spends unreacted is counted, so a rate can exceed that step's. The rate includes the wait for a molecule, so it can't exceed the collisions, and methods that all reach that limit may still differ on the barrier. Tunnelling, other conformers and a weakly bound molecule's free gliding are left out, so the spread isn't the whole error. These are single steps on an ideal face, and not rates of growth.", "celsius": [150, 250, 350, 450], "gas_pressure_Pa": 10, "log10_collisions_with_a_site_per_second": [4.2, 4.1, 4.1, 4.1], "the_whole_molecule": {"vibrations": "calculated", "entropy_of_adsorption_J_per_mol_K_at_250_C_and_1_bar": -195, "desorption": {"log10_prefactor_per_second_at_250_C": 18.1, "arrhenius_activation_energy_eV_at_250_C": {"r²SCAN+rVV10": 0.8, "rev-vdW-DF2": 0.65, "optB88-vdW": 1.02, "HSE06-D3(BJ)": 0.88, "ωB97M-V": 0.95}, "log10_rate_constant_per_second": {"r²SCAN+rVV10": [8.6, 10.4, 11.6, 12.5], "rev-vdW-DF2": [10.3, 11.8, 12.8, "at once"], "optB88-vdW": [5.9, 8.2, 9.8, 10.9], "HSE06-D3(BJ)": [7.5, 9.6, 10.9, 11.9], "ωB97M-V": [6.7, 8.9, 10.4, 11.4], "spread": [4.4, 3.6, 3.0, null]}}, "log10_share_of_sites_taken_if_it_did_not_react": {"r²SCAN+rVV10": [-4.4, -6.3, -7.5, -8.4], "rev-vdW-DF2": [-6.1, -7.7, -8.7, -9.4], "optB88-vdW": [-1.7, -4.1, -5.7, -6.8], "HSE06-D3(BJ)": [-3.4, -5.4, -6.8, -7.8], "ωB97M-V": [-2.5, -4.8, -6.3, -7.3], "spread": [4.4, 3.6, 3.0, 2.6]}}, "reactions": [{"equation": "O–H* + Ru(dmpd)₂ → O–Ru(dmpd)* + Hdmpd", "vibrations": "calculated", "over_its_transition_state_from_the_bound_molecule": {"log10_prefactor_per_second_at_250_C": 13.5, "arrhenius_activation_energy_eV_at_250_C": {"r²SCAN+rVV10": 1.31, "rev-vdW-DF2": 1.24, "optB88-vdW": 1.28, "HSE06-D3(BJ)": 1.32, "ωB97M-V": 1.45}, "log10_rate_constant_per_second": {"r²SCAN+rVV10": [-2.0, 1.0, 3.0, 4.4], "rev-vdW-DF2": [-1.2, 1.6, 3.5, 4.9], "optB88-vdW": [-1.7, 1.2, 3.2, 4.6], "HSE06-D3(BJ)": [-2.2, 0.8, 2.9, 4.3], "ωB97M-V": [-3.7, -0.4, 1.8, 3.4], "spread": [2.5, 2.0, 1.7, 1.5]}}, "log10_reverse_rate_constant_per_second": {"r²SCAN+rVV10": [1.4, 3.7, 5.3, 6.4], "rev-vdW-DF2": [2.3, 4.4, 5.9, 6.9], "optB88-vdW": [1.3, 3.6, 5.2, 6.4], "HSE06-D3(BJ)": [3.5, 5.4, 6.7, 7.7], "ωB97M-V": [2.4, 4.5, 5.9, 7.0], "spread": [2.2, 1.8, 1.5, 1.3]}, "desorption_of_its_by_product": {"log10_prefactor_per_second_at_250_C": 19.9, "arrhenius_activation_energy_eV_at_250_C": {"r²SCAN+rVV10": 1.52, "rev-vdW-DF2": 1.34, "optB88-vdW": 1.51, "HSE06-D3(BJ)": 1.27, "ωB97M-V": 1.39}, "log10_rate_constant_per_second": {"r²SCAN+rVV10": [1.8, 5.2, 7.6, 9.2], "rev-vdW-DF2": [3.9, 6.9, 9.0, 10.5], "optB88-vdW": [1.8, 5.3, 7.6, 9.3], "HSE06-D3(BJ)": [4.8, 7.7, 9.6, 11.0], "ωB97M-V": [3.3, 6.5, 8.6, 10.1], "spread": [3.0, 2.5, 2.0, 1.8]}}, "log10_chance_that_a_colliding_molecule_reacts_before_it_leaves": {"r²SCAN+rVV10": [-10.8, -9.5, -8.7, -8.0], "rev-vdW-DF2": [-11.5, -10.2, -9.3, -8.6], "optB88-vdW": [-7.7, -7.0, -6.6, -6.3], "HSE06-D3(BJ)": [-9.8, -8.8, -8.1, -7.5], "ωB97M-V": [-10.5, -9.4, -8.6, -8.0], "spread": [3.8, 3.2, 2.7, 2.3]}, "log10_rate_per_site_per_second": {"r²SCAN+rVV10": [-6.6, -5.3, -4.6, -4.0], "rev-vdW-DF2": [-7.3, -6.1, -5.2, -4.5], "optB88-vdW": [-3.5, -2.9, -2.5, -2.2], "HSE06-D3(BJ)": [-5.6, -4.6, -4.0, -3.5], "ωB97M-V": [-6.3, -5.2, -4.5, -3.9], "spread": [3.8, 3.2, 2.7, 2.3]}}]}, "run_times": ["placing of the adsorbate's starts, by geometry alone: 9 s on 4 vCPUs (AMD EPYC).", "relaxations with a learned potential, and not DFT, 2 runs (146 atoms): 1 to 67 s each on one shared H100.", "anneals by molecular dynamics, and relaxations with a learned potential, and not DFT, 2 runs (127 to 146 atoms): 57 to 58 s each on one shared H100.", "search for poses with the learned potential PET-MAD-S 1.6.0 and D3 (146 atoms): 2,030 s on 16 vCPUs (AMD EPYC).", "r²SCAN+rVV10 relaxation, with the learned potential PET-MAD choosing the steps, 11 runs (109 to 146 atoms): 38 to 276 s each on 16 vCPUs (AMD EPYC, Intel Xeon).", "r²SCAN+rVV10 single point, with a search for lower electronic states, 11 runs (109 to 146 atoms): 51 to 539 s each on 16 vCPUs (AMD EPYC, Intel Xeon).", "r²SCAN+rVV10 relaxation of a molecule in the DFT code, with the learned potential PET-MAD choosing the steps (37 atoms): 74 s on 16 vCPUs (AMD EPYC).", "r²SCAN+rVV10 single point of a molecule in the DFT code, with a search for lower electronic states (37 atoms): 79 s on 16 vCPUs (AMD EPYC).", "search for the step's paths with the learned potential PET-MAD and D3(BJ) (146 atoms): 7,179 s on 32 vCPUs (Intel Xeon).", "first guesses at the step's saddles with the learned potential PET-MAD and D3(BJ) (146 atoms): 597 s on 16 vCPUs (AMD EPYC).", "searches for saddles and their ends with a learned potential, and not DFT, 3 runs (146 atoms): 21 to 309 s each on one shared H100.", "turning groups about their bonds, with no energies: 3 s on 4 vCPUs (Intel Xeon).", "checks of the proposed structures with the learned potential PET-MAD and D3(BJ) (146 atoms): 1,868 s on 8 vCPUs (AMD EPYC).", "r²SCAN+rVV10 search for saddles and their ends in the DFT code, with the learned potential PET-MAD choosing the steps (146 atoms): 688 s on 32 vCPUs (AMD EPYC).", "r²SCAN+rVV10 search for saddles and their ends in the DFT code, with the learned potential PET-MAD choosing the steps, 2 runs (146 atoms): 575 to 889 s each on one H100.", "r²SCAN+rVV10 relaxation of a molecule in the DFT code, with the learned potential PET-MAD choosing the steps (19 atoms): 77 s on 8 vCPUs (Intel Xeon).", "r²SCAN+rVV10 single point of a molecule in the DFT code, with a search for lower electronic states (19 atoms): 199 s on 8 vCPUs (Intel Xeon).", "rev-vdW-DF2 single point of a molecule in the DFT code, with a search for lower electronic states (37 atoms): 30 s on 16 vCPUs (AMD EPYC).", "optB88-vdW single point of a molecule in the DFT code, with a search for lower electronic states (37 atoms): 22 s on 16 vCPUs (AMD EPYC).", "HSE06-D3(BJ) single point of a molecule in the DFT code, with a search for lower electronic states (37 atoms): 9 s on one H200.", "ωB97M-V single point of a molecule in the DFT code, with a search for lower electronic states (37 atoms): 17 s on one H200.", "rev-vdW-DF2 single point of a molecule in the DFT code, with a search for lower electronic states (19 atoms): 180 s on 8 vCPUs (Intel Xeon).", "optB88-vdW single point of a molecule in the DFT code, with a search for lower electronic states (19 atoms): 89 s on 8 vCPUs (Intel Xeon).", "HSE06-D3(BJ) single point of a molecule in the DFT code, with a search for lower electronic states (19 atoms): 235 s on 8 vCPUs (Intel Xeon).", "ωB97M-V single point of a molecule in the DFT code, with a search for lower electronic states (19 atoms): 398 s on 8 vCPUs (Intel Xeon).", "rev-vdW-DF2 single point, with a search for lower electronic states, 2 runs (109 to 146 atoms): 44 to 49 s each on 16 vCPUs (AMD EPYC).", "optB88-vdW single point, with a search for lower electronic states, 2 runs (109 to 146 atoms): 37 to 65 s each on 16 vCPUs (AMD EPYC).", "HSE06-D3(BJ) single point, with a search for lower electronic states (109 atoms): 16 s on one H200.", "ωB97M-V single point, with a search for lower electronic states (109 atoms): 30 s on one H200.", "rev-vdW-DF2 single points on 5 structures in the DFT code, with a search for lower electronic states (146 atoms): 219 s on 16 vCPUs (AMD EPYC).", "optB88-vdW single points on 5 structures in the DFT code, with a search for lower electronic states (146 atoms): 667 s on 16 vCPUs (Intel Xeon).", "HSE06-D3(BJ) single points on 5 structures in the DFT code, with a search for lower electronic states (146 atoms): 1,071 s on 16 vCPUs (AMD EPYC).", "a run of the DFT code that needed more memory (127 atoms): 1,469 s on 16 vCPUs (Intel Xeon).", "ωB97M-V single points on 5 structures in the DFT code, with a search for lower electronic states (146 atoms): 11,593 s on 32 vCPUs (Intel Xeon).", "r²SCAN+rVV10 force constants by finite differences in the DFT code, 21 runs (37 to 146 atoms): 84 to 2,215 s each on 16 vCPUs (AMD EPYC, Intel Xeon).", "HSE06-D3(BJ) single point, with a search for lower electronic states (146 atoms): 825 s on 16 vCPUs (Intel Xeon).", "ωB97M-V single point, with a search for lower electronic states (146 atoms): 582 s on 16 vCPUs (AMD EPYC).", "r²SCAN+rVV10 force constants by finite differences in the DFT code (19 atoms): 1,481 s on 8 vCPUs (Intel Xeon)."]}